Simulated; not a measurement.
{"formula": "LiYb2OsO6", "space_group": "P2_1/c", "property": "effective masses", "method": {"name": "r²SCAN without spin–orbit coupling or phonons, as the bare bands' conductivity masses, averaged over each edge's carriers at 300 K", "program": "The DFT code and BoltzTraP2 26.3.1"}, "notes": ["A carrier's mass is the harmonic mean over directions.", "The distance to the next band is the least at one k-point, among the states within 0.1 eV of the edge.", "Spin–orbit coupling on its heavy atoms can change the masses markedly.", "The moments are held in their order, which a real crystal may have lost at 300 K. Another order, even of nearly the same energy, can halve or double a heavy mass.", "Values are capped at 50 mₑ. A heavier mass is only rough, and the interpolation's noise can make it far too light.", "Coordinates of k are in the reciprocal axes of the conventional cell.", "The remaining notes are on the crystal's structure and ground state.", "r²SCAN binds trivalent Yb too weakly, by about 0.6 eV for each Yb atom beyond its usual error, and divalent YbCl₂ by 0.4, in our tests against measurement. It also puts Yb's filled 4f levels too high, which narrows the gap of a compound of divalent Yb or closes it.", "Beside the open 4f shell of trivalent Ce, Eu or Yb, the gap in r²SCAN usually opens at the 4f levels, and was 4 to 8 times too narrow in our tests on five oxides.", "The magnetic orders were compared without spin–orbit coupling, which is strong on Os, and can change which is lowest.", "r²SCAN can choose the wrong magnetic order, or give one to a crystal that really has none."], "caution": "Some of these results are doubtful; see the notes after them.", "structure": {"cell": {"a": 5.238, "b": 5.626, "c": 9.104, "beta": 124.18}, "sites": [["Li", "2a", 0, 0, 0], ["Yb", "4e", 0.2252, 0.079, 0.7503], ["Os", "2d", 0.5, 0, 0.5], ["O", "4e", 0.1389, 0.183, 0.4425], ["O", "4e", 0.2594, 0.7058, 0.4336], ["O", "4e", 0.3809, 0.0455, 0.2574]], "relaxed_in": "r²SCAN", "starting_structure": "a guess, made by putting other elements into another crystal's structure, and relaxing or resizing it with learned potentials"}, "values": {"electron_mass_mₑ": 14, "electron_masses_by_direction_mₑ": {"along b": 5.2, "at 16° from the normal to the ab plane": "over 50", "at 16° from a": "over 50"}, "electron_density_of_states_mass_mₑ": 17, "effective_density_of_conduction_states_at_300_K_per_cm3": 1.7e+21, "conduction_bottom_at": "near k = (0.22, 0.49, 0.11)", "distance_to_the_next_conduction_band_of_its_spin_eV": 0.05, "hole_mass_mₑ": 5.0, "hole_masses_by_direction_mₑ": {"along b": 2.4, "at 18° from the normal to the ab plane": 8.5, "at 18° from a": 17}, "hole_density_of_states_mass_mₑ": 11, "effective_density_of_valence_states_at_300_K_per_cm3": 8.8e+20, "valence_top_at": "near k = (0.17, 0.45, −0.6)", "distance_to_the_next_valence_band_of_its_spin_eV": 0.05}, "ground_state": {"method": "r²SCAN", "program": "dft", "energy_above_hull_meV_per_atom": 0, "magnetic_order": "antiferromagnetic", "kind_of_order_is_decided_in_this_method": false}, "notes_on_the_results": {"notes": ["The conduction band comes within 0.02 eV of its bottom at a point near k = (0.17, 0.45, −0.6) too.", "Electrons, whose edge lies at a point near k = (0.22, 0.49, 0.11): 5.16 mₑ along b, 87 at 16° from the normal to the ab plane and 190 at 16° from a, with a harmonic mean of 14.2. Their band comes within 0.02 eV of that edge at a point near k = (0.17, 0.45, −0.6), where the gap counts as direct. Their density-of-states mass, with all bands and valleys, is 16.9 mₑ. At the edge's own wavevector, the next band of its spin lies 0.16 eV higher. Among the states within 0.1 eV of the edge, that vertical distance falls to about 0.05 eV.", "HSE06 puts the conduction bottom at zone-boundary point k = (0.5, 0, 0), so the electrons' masses may differ from these.", "HSE06 puts the valence top at zone-boundary point k = (0.5, 0.5, 0), so the holes' masses may differ from these.", "The gap of these bands, 0.15 eV, is well under HSE06's, 2.46, but HSE06 can overstate the gaps of such compounds, so either may be the nearer.", "The real crystal may be a metal, without these band edges.", "The remaining notes are on the crystal's structure and ground state.", "The magnetic order is undecided, since the lowest states are too close to rank with confidence."], "on_the_method": {"known_error": "We have no test on magnets or on bands as narrow as its electrons' and holes', whose masses depend strongly on the functional, and whose real carriers often hop as small polarons."}}, "run_times": {"this_property": ["r²SCAN single point with band energies, 6 runs (20 atoms, 180 k-points, spin-polarised): from 17 s (bands at 2 k-points) to 2.1 min (bands at 320 k-points) on 16 vCPUs, summing to 6.7 min.", "BoltzTraP2, band interpolation and Boltzmann transport (20 atoms, 10 bands, 643 irreducible k-points): 11 s on 4 vCPUs (AMD EPYC).", "Together these used 1.8 vCPU-hours."]}}